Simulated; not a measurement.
{"formula": "ZrW2O8", "space_group": "P2_13", "property": "point defect", "of": {"defect": "interstitial O"}, "method": {"name": "r²SCAN supercell at one k-point, searched from several starting structures in PBEsol, corrected for its size, and set against HSE06's band edges", "program": "VASP 6.6.1, with our DFT code for the band edges and the permittivity, and pydefect 0.10.1 for the correction"}, "notes": ["The band edges are HSE06's, by our DFT code, 5.2 eV apart. Aligned by the mean electrostatic potential, HSE06's valence-band top lies 0.70 eV below r²SCAN's, and its conduction-band bottom 0.38 eV above r²SCAN's, whose gap is 4.11 eV with the supercell's settings. These values leave out spin–orbit coupling, which narrows the ground state's gap by 0.04 eV. Unless it is said below, a deep level stays put while those edges move, so its depth changes by that edge's shift.", "Each charge's spin was chosen at a k-point that splits degenerate levels, and in PBEsol unless another came close there, so a higher one may be the true one. Only its likeliest places were calculated, so a lower one may have been missed. Only the nearest neighbours are listed, so longer bonds may be left out.", "The remaining notes are on the crystal's structure and ground state.", "In a wide-gap oxide of Ti, V, Nb, Ta, Mo or W, the gap in r²SCAN is typically 0 to 15% below the measured edge of absorption, by our tests."], "caution": "Some of these results are doubtful; see the notes after them.", "structure": {"cell": {"a": 9.21}, "sites": [["Zr", "4a", 0.2516, 0.2516, 0.2516], ["W", "4a", 0.5914, 0.5914, 0.5914], ["W", "4a", 0.8497, 0.8497, 0.8497], ["O", "4a", 0.484, 0.484, 0.484], ["O", "4a", 0.7409, 0.7409, 0.7409], ["O", "12b", 0.036, 0.8064, 0.8166], ["O", "12b", 0.0442, 0.3036, 0.188]], "relaxed_in": "r²SCAN", "starting_structure": "a measured one from the Crystallography Open Database"}, "values": {"stable_charges": null, "transition_levels": null, "formation_energy_with_fermi_level_at_valence_band_top_eV": null, "formation_energy_with_fermi_level_in_mid_gap_eV": null}, "ground_state": {"method": "r²SCAN", "program": "our DFT code", "energy_above_hull_meV_per_atom": 47, "magnetic_order": "none"}, "notes_on_the_results": {"notes": ["Charges from +4 to −2 were calculated, in a supercell of 88 atoms whose images lie 13.0 Å apart. There, at one mean-value k-point, away from Γ, VASP relaxed 25 defect structures with PBEsol, and then, with r²SCAN, the best at each charge that the defect held. A relaxation stops, often at its first step in the second functional, once it is predicted to gain under 4 meV more in the first or 8 meV in the second, and that gain is counted. One that runs out of steps may have up to 50 meV left. The size correction (after Kumagai and Oba) uses a static permittivity of 11.5.", "The defect's levels aren't settled, since at a charge of +4 a run didn't finish or didn't settle.", "The study goes on without counting those runs of the defect, so none of the numbers below is settled. That leaves no calculated state at a charge of +4, though one there may be stable. It may lie far lower, so any formation energy below may be far too high, and any charge beyond those that were calculated is a guess. As the Fermi level rises through the gap, the defect's charge goes from +3 to +2, then 0, then −2. (+3/+2) lies 0.27 eV above the valence-band top and 4.91 eV below the conduction-band bottom. (+2/0) lies 1.89 eV above the valence-band top and 3.30 eV below the conduction-band bottom. It takes more than one electron at once (negative U), and there the charge +1 lies 0.34 eV higher. (0/−2) lies 2.72 eV above the valence-band top and 2.47 eV below the conduction-band bottom. It takes more than one electron at once (negative U), and there the charge −1 lies 0.41 eV higher.", "At a charge of −2, it has 2 W at 1.86 to 2.02 Å, and one O atom has moved 1.4 Å away from it. At a charge of 0, it has 1 O at 1.54 Å, and one O atom has moved 0.9 Å away from it. At a charge of +2, with two unpaired electrons and 94% of the atoms' spin on two O, it has 1 O at 1.23 Å, and one W atom has moved 0.8 Å away from it. At a charge of +3, with one unpaired electron and 89% of the atoms' spin on three O, it has 2 O at 1.33 to 1.43 Å, and one O atom has moved 1.9 Å towards it.", "Formation energy, not settled: 2.09 eV with the Fermi level in mid-gap (−1.96 eV at the valence-band top and −2.85 eV at the conduction-band bottom), under the conditions of growth that favour the defect most, with a chemical potential, counted from the element at 0 K, of −1.10 eV for O, in equilibrium with O₂ gas at 1000 K and 1 bar. Under the conditions that favour it least, it costs 1.19 eV more. Where the energy is below zero, the defect would form until it had moved the Fermi level. These energies put the crystal 47 meV per atom above its competing phases of other formulas, so it is taken as level with them, which narrows the chemical potentials' range or fixes them.", "At a charge of −1 the defect can capture an electron from the conduction-band bottom, which frees 2.88 eV. Its luminescence isn't settled, since its levels aren't, so these numbers are only for information. The atoms then move, by 4.3 amu^½ Å in mass-weighted distance, and give 1.66 eV to phonons, so the emission peaks at 1.22 eV. Of that relaxation, 0.40 eV is the correction for the cell's size, mostly for the ions' polarisation beyond it. The motion and its forces are only those within the cell. By the forces that set off that motion, the phonons' mean energy is 56 meV, and so the Huang–Rhys factor is 30. That makes the band 0.72 eV wide at half its height in the cold, and 0.81 eV at 300 K. The two states' parabolas cross 0.22 eV up, which is the classical barrier to capture without light. Any error in HSE06's gap passes into these energies. This capture is at the level (−1/−2), 2.30 eV above the valence-band top and 2.88 eV below the conduction-band bottom. That isn't among the levels above, since the state at a charge of −1 misses being stable by 0.41 eV where it comes nearest. In that state, with one unpaired electron and 81% of the atoms' spin on two O, it has 2 W at 1.92 to 2.19 Å and 1 O at 2.26 Å, and one O atom has moved 1.3 Å away from it.", "At a charge of +4 at least one starting structure didn't settle, or rearranged the whole cell, and is left out. That near the valence-band top, and at so high a charge, (+3/+2) may not lie in the gap at all, given the error of the correction for the cell's size.", "The remaining notes are on the crystal's structure and ground state.", "Another structure of this formula, one built by analogy with a form of ZrMo₂O₈, in space group C2/m, lies 5 meV per atom below the crystal."], "on_the_method": {"known_error": "This sort of defect wasn't checked systematically, but donors' levels deeper than 0.1 eV were 0.4 eV from measured ones on average, and anion vacancies' 0.6 eV; formation energies were 0.5 eV off for Schottky and Frenkel pairs, nearly all in halides, and a like calculation of neutral oxygen vacancies was 0.8 eV off."}}, "run_times": {"this_property": ["Our DFT code, HSE06 single point with band energies (44 atoms, 2×2×2 k-mesh, bands at 1 k-point): 3.4 min on 16 vCPUs (AMD EPYC).", "Our DFT code, r²SCAN single point with band energies (44 atoms, 32 k-points, bands at 4 k-points): 14 s on 16 vCPUs (AMD EPYC).", "Our DFT code, r²SCAN DFPT Γ-point phonons, permittivity and Born charges with their ground state (44 atoms, 3×3×3 k-mesh, further k-points of its own for the field's response): 4.0 min on 16 vCPUs (AMD EPYC).", "pydefect, finite-size charge corrections, 25 runs: 2 to 3 s each on 4 vCPUs, summing to 53 s.", "Its runs, timed or not, include those on the perfect crystal, and any on an element, but not those behind its hull of competing phases."]}}